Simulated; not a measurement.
{"formula": "LiSnSbCl6", "space_group": "P312", "property": "effective masses", "method": {"name": "r²SCAN+rVV10 without spin–orbit coupling or phonons, as the bare bands' conductivity masses, averaged over each edge's carriers at 300 K", "program": "The DFT code and BoltzTraP2 26.3.1", "known_error": "In our tests against HSE06 with spin–orbit coupling, r²SCAN's mean masses were 8% off for the electrons of 12 semiconductors and 13% off for the holes of nine, which were mostly too light."}, "notes": ["A carrier's mass is the harmonic mean over directions.", "The distance to the next band is the least at one k-point, among the states within 0.1 eV of the edge.", "Spin–orbit coupling on its heavy atoms can change the masses markedly.", "Coordinates of k are in the reciprocal axes of the conventional cell.", "The remaining notes are on the crystal's structure and ground state.", "The gap of a halide in r²SCAN+rVV10 is typically 25 to 35% too narrow, by our tests.", "With spin–orbit coupling a gap in r²SCAN+rVV10 is usually too narrow, so it needn't be nearer the real one than the gap without."], "structure": {"cell": {"a": 6.624, "c": 6.169}, "sites": [["Li", "1a", 0, 0, 0], ["Sn", "1d", "1/3", "2/3", 0.5], ["Sb", "1e", "2/3", "1/3", 0], ["Cl", "6l", 0.3223, 0.0145, 0.2407]], "relaxed_in": "r²SCAN+rVV10", "starting_structure": "a calculated one from the Alexandria database"}, "values": {"electron_mass_mₑ": 0.76, "electron_masses_by_direction_mₑ": {"in the ab plane": 1.2, "along c": 0.43}, "electron_density_of_states_mass_mₑ": 1.9, "effective_density_of_conduction_states_at_300_K_per_cm3": 6.5e+19, "conduction_bottom_at": "near k = (0, 0, 0.45)", "distance_to_the_next_conduction_band_eV": 0.0, "hole_mass_mₑ": 1.1, "hole_masses_by_direction_mₑ": {"in the ab plane": 1.0, "along c": 1.3}, "hole_density_of_states_mass_mₑ": 1.1, "effective_density_of_valence_states_at_300_K_per_cm3": 2.9e+19, "valence_top_at": "Γ", "distance_to_the_next_valence_band_eV": 1.7}, "ground_state": {"method": "r²SCAN+rVV10", "program": "dft", "energy_above_hull_meV_per_atom": 53, "magnetic_order": "none"}, "run_times": {"this_property": ["r²SCAN+rVV10 single point with band energies, 2 runs (9 atoms, 4×4×4 k-mesh): 12 s (bands at 1 k-point) and 24 s (bands at 44 k-points) on 4 vCPUs (Intel Xeon).", "r²SCAN+rVV10 single point with band energies, 5 runs (9 atoms, 4×4×4 k-mesh): from 10 s (bands at 132 k-points) to 20 s (bands at 320 k-points) on 16 vCPUs (Intel Xeon), summing to 79 s.", "BoltzTraP2, band interpolation and Boltzmann transport (9 atoms, 3 bands, 646 irreducible k-points): 39 s on 4 vCPUs (AMD EPYC).", "Together these used 26 vCPU-minutes."]}}